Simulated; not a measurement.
{"formula": "AgInS2", "space_group": "I-42d", "property": "point defect", "of": {"defect": "In on Ag's site"}, "method": {"name": "r²SCAN supercell at one k-point, searched from several starting structures in PBEsol, corrected for its size, and set against HSE06's band edges, with the energies of the states that are stable or nearly so from a larger supercell of 96 atoms", "program": "VASP 6.6.1, with our DFT code for the band edges and the permittivity, and pydefect 0.10.1 for the correction", "known_error": "This sort of defect wasn't checked systematically, but donors' levels deeper than 0.1 eV were 0.4 eV from measured ones on average, and anion vacancies' 0.6 eV; formation energies were 0.5 eV off for Schottky and Frenkel pairs, nearly all in halides, and a like calculation of neutral oxygen vacancies was 0.8 eV off; those tests had no larger supercell."}, "notes": ["Charges from +2 to 0 were calculated, in a supercell of 48 atoms whose images lie 10.9 Å apart. There, at one mean-value k-point, away from Γ, VASP relaxed ten defect structures with PBEsol, and then, with r²SCAN, the best at each charge that the defect held. A relaxation stops, often at its first step in the second functional, once it is predicted to gain under 4 meV more in the first or 8 meV in the second, and that gain is counted. One that runs out of steps may have up to 50 meV left. The size correction (after Kumagai and Oba) uses a static permittivity of 9.5 to 10.1 by axis.", "Only the nearest neighbours are listed, so longer bonds may be left out.", "The remaining notes are on the crystal's structure and ground state.", "r²SCAN puts Cu's and Ag's filled d levels too high, so such a compound's gap is typically 0.6 to 1.1 eV too narrow, and can close."], "caution": "Some of these results are doubtful; see the notes after them.", "structure": {"cell": {"a": 5.897, "c": 11.328}, "sites": [["Ag", "4a", 0, 0, 0], ["In", "4b", 0, 0, 0.5], ["S", "8d", 0.2618, 0.25, 0.125]], "relaxed_in": "r²SCAN", "starting_structure": "a measured one from the Crystallography Open Database"}, "values": {"host_band_gap_eV": 1.47, "stable_charges": [2, 1], "further_charges_may_be_stable": true, "transition_levels": [{"charges": "+2/+1", "above_valence_band_eV": null, "below_conduction_band_eV": null}], "formation_energy_with_fermi_level_at_valence_band_top_eV": {"+2": -1.13, "+1": null}, "formation_energy_with_fermi_level_in_mid_gap_eV": 0.33, "growth_for_these_energies": {"favours_the_defect": "most", "chemical_potentials_from_elements_at_0_K_eV": {"In": -0.93, "Ag": 0.0}, "in_equilibrium_with": ["elemental Ag", "solid AgIn₅S₈ from the Materials Project"]}, "opposite_growth": {"chemical_potentials_from_elements_at_0_K_eV": {"In": -2.06, "Ag": -0.17}, "in_equilibrium_with": ["solid Ag₂S from the Materials Project", "solid AgS₂ (structure by analogy)"], "adds_to_formation_energy_eV": 0.97}, "unpaired_electrons": {"+2": 0, "+1": 1}}, "ground_state": {"method": "r²SCAN", "program": "our DFT code", "energy_above_hull_meV_per_atom": 0, "magnetic_order": "none"}, "notes_on_the_results": {"notes": ["Aligned by the mean electrostatic potential, HSE06's valence-band top lies 0.47 eV below r²SCAN's, and its conduction-band bottom 0.18 eV above r²SCAN's, whose gap is 0.81 eV with the supercell's settings. Unless it is said below, a deep level stays put while those edges move, so its depth changes by that edge's shift.", "With r²SCAN, VASP also relaxed the states that are stable or nearly so in a larger supercell, of 96 atoms whose images lie 13.7 Å apart, and corrected them likewise. That changed their energies by +0.02 eV at +2, 0.00 eV at +1, −0.01 eV at +1 with the electron trapped and 0.00 eV at 0. The results include those changes, while the structures, the relaxation that follows a capture and any other state's energy are the first cell's. Counting from the valence-band top, the first cell alone gave (+2/+1) at 1.23 eV; (+1/0) not settled. Not all of that is settled.", "It isn't known whether the defect can turn negative.", "At a charge of +2, it has 4 S at 2.51 Å, where Ag had 4 S at 2.56 Å. At a charge of +1 the defect has the localised electron. 34% of its orbital is on one In, with 42% in all on four S nearby. The In's 4 bonds to S, of 2.51 Å, lengthen by 0.17 Å.", "At a charge of 0 it or the atoms near it can rearrange, but the best such structure that was found misses being stable by 0.15 eV where it comes nearest: it has 4 S at 2.82 Å, where Ag had 4 S at 2.56 Å, and lies 0.4 Å off the site.", "The following capture's numbers are only for information, and aren't settled, since the energy of one of its two charges isn't. At a charge of +1 the defect can capture a hole from the valence-band top, which frees 1.20 eV. The atoms then move, by 3.0 amu^½ Å in mass-weighted distance, and give 0.68 eV to phonons, so the emission peaks at 0.52 eV. Of that relaxation, 0.13 eV is the correction for the cell's size, mostly for the ions' polarisation beyond it. The motion and its forces are only those within the cell. By the forces that set off that motion, the phonons' mean energy is 29 meV, and so the Huang–Rhys factor is 23. That makes the band 0.33 eV wide at half its height in the cold, and 0.46 eV at 300 K. The two states' parabolas cross 0.10 eV up, which is the classical barrier to capture without light. Any error in HSE06's gap passes into these energies.", "These further numbers aren't settled. By r²SCAN's own states, at +2, +1 and 0, without the trapped one, (+1/0) lies 0.01 eV below the conduction-band bottom.", "At a charge of +1 the electron is loosely trapped. In our tests such ones came out up to 1.1 eV deeper than in HSE06, so that charge's energy and levels aren't settled. Whether a charge more negative than +1 is stable isn't known, since that turns on an energy that this method can't give.", "These numbers aren't settled, and are only for information. With the Fermi level at the valence-band top, the formation energy came out at 0.07 eV at a charge of +1 and 1.51 eV or less at 0. A bound isn't a run's energy, but that of the next charge with a weakly bound carrier added. A localised carrier's energy is from an orbital of the distorted cell without it, and moves with its band edge from r²SCAN to HSE06. Counted from the valence-band top, the runs put the level (+2/+1) at 1.20 eV.", "With the Fermi level less than 0.57 eV above the valence-band top its energy is below zero, so it would form until it had pushed the Fermi level back."]}, "run_times": {"this_property": ["Our DFT code, r²SCAN single point (8 atoms, 75 k-points): 8 s on 4 vCPUs (Intel Xeon).", "Our DFT code, HSE06 single point with band energies (8 atoms, 75 k-points, bands at 2 k-points): 42 s on 16 vCPUs (AMD EPYC).", "Our DFT code, r²SCAN single point with band energies (8 atoms, 5×5×5 k-mesh, bands at 4 k-points): 10 s on 4 vCPUs (AMD EPYC).", "Our DFT code, r²SCAN DFPT Γ-point phonons, permittivity and Born charges with their ground state (8 atoms, 147 k-points, further k-points of its own for the field's response): 46 s on 16 vCPUs (Intel Xeon).", "pydefect, finite-size charge corrections, 13 runs: 1 to 6 s each on 4 vCPUs, summing to 29 s.", "Its runs, timed or not, include those on the perfect crystal, and any on an element, but not those behind its hull of competing phases."]}}